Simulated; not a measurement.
{"formula": "LiHgOCl", "space_group": "Pmma", "property": "refractive index and optical absorption", "method": {"name": "r²SCAN+rVV10 by independent particles, moved to HSE06's gap, without excitons, local fields, phonons or spin–orbit coupling", "program": "dft", "known_error": "In our tests on 54 crystals with direct gaps over 1.2 eV, it missed the refractive index measured below the gap by 3% on average, while Abbe numbers were about a quarter too high, and absorption near the edge was often only half the measured."}, "notes": ["Local fields would lower the index and the absorption most for light polarised perpendicular to its layers. In our tests on four layered semiconductors, that index less the one within the layers was 0.2 to 0.6 too high, so a large birefringence may be half the real one, and a small one many times too small or of the wrong sign. If p, d or f levels of Hg form a band edge, spin–orbit coupling mixes them, which can brighten a weak or forbidden transition, though not one that parity forbids, and can shrink the spread between polarisations.", "The onsets share the error of HSE06's gap. In our tests on 150 semiconductors to which it gave 1 to 4 eV, HSE06 missed the measured gap by 0.3 eV on average, and was up to about 1 eV too narrow in ionic ones.", "The remaining notes are on the crystal's structure and ground state.", "The gap in r²SCAN+rVV10 is typically 20 to 30% too narrow, by our tests."], "values": {"refractive_index_at_long_wavelengths": 1.96, "electronic_permittivity": 3.84, "refractive_index_at_589_nm": 2.01, "refractive_index_at_589_nm_by_polarisation": {"along a": 2.08, "along b": 1.89, "along c": 2.06}, "birefringence_at_long_wavelengths": 0.175, "birefringence_at_589_nm": 0.194, "abbe_number": 24, "onset_of_direct_absorption_at_1_per_μm_eV": 3.99, "onset_above_band_gap_eV": 0.84, "onset_of_direct_absorption_at_10_per_μm_eV": 4.48, "direct_absorption_at_589_nm_per_μm": 0, "efficiency_of_an_ideal_solar_cell_0.5_μm_thick_by_direct_absorption_percent": 0.5}, "structure": {"cell": {"a": 9.208, "b": 3.53, "c": 8.785}, "sites": [["Li", "4i", 0.0607, 0, 0.2936], ["Hg", "2b", 0, 0.5, 0], ["Hg", "2f", 0.25, 0.5, 0.7411], ["O", "4j", 0.0284, 0.5, 0.766], ["Cl", "2e", 0.25, 0, 0.0779], ["Cl", "2e", 0.25, 0, 0.4794]], "relaxed_in": "r²SCAN+rVV10", "starting_structure": "a calculated one, made by putting other elements into a structure from the Materials Project or the Crystallography Open Database and relaxing it with the learned potential PET-OMat"}, "ground_state": {"method": "r²SCAN+rVV10", "program": "dft", "energy_above_hull_meV_per_atom": 23, "magnetic_order": "none"}, "notes_on_the_results": {"notes": ["Every transition is moved up by 0.89 eV, which makes the least direct gap 3.15 eV, as in HSE06. That is also its band gap.", "The transition across r²SCAN+rVV10's least direct gap, at Γ, is forbidden or nearly so: its Kane energy 2|p|²/m is under 0.01 eV. The first transition at that point whose mean Kane energy is 1 eV or more lies 1.21 eV higher.", "Direct absorption that is under 1 per μm, but can still matter in a thick piece, begins at the least direct gap of 3.15 eV.", "Some polarisation reaches 1 per μm at 3.55 eV, and at 4.14 eV all of them do, a spread of 0.58 eV. By axis, it is first reached at 4.14 eV along a, 3.55 eV along b and 3.98 eV along c. In between, the strongest absorption falls back to 1.6 per μm, at 3.96 eV.", "Up to 10 eV, the mean ε₂, smoothed by 0.1 eV, has peaks of 3.9 at 6.8 eV, 4.7 at 8.4 eV and 4.4 at 9.2 eV.", "Sunlight (AM1.5G) offers 1.2 mA/cm² above the band gap of 3.15 eV, of which a film 500 nm thick on a mirror, with no reflection at its front, absorbs 0.2. With only the radiative loss of a perfect absorber with that gap, a film's efficiency would be 0.5%."]}, "run_times": {"this_property": ["HSE06 single point (16 atoms, 32 k-points): 14 s on 16 vCPUs (AMD EPYC).", "r²SCAN+rVV10 single point with independent-particle optics (16 atoms, 72 k-points, 36-point k-mesh for the optics, 129 bands, k·p interpolation between the k-points): 2.1 min on 4 vCPUs (AMD EPYC).", "r²SCAN+rVV10 single point with independent-particle optics (16 atoms, 72 k-points, 1 k-point for the optics, 25 empty bands): 21 s on 4 vCPUs (AMD EPYC).", "Together these used 13 vCPU-minutes."]}}